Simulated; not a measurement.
{"material": "amorphous SiO₂/largely crystalline HfO₂ with an oxide layer of 50% W and 50% Zr, at 10.9×10¹⁴ cations/cm²", "family": "thinner and thicker dipole layers between amorphous silica and largely crystalline hafnia", "design": {"dopant": "Zr", "codopant": "W", "share": 50, "cations": 12}, "added_cations_1e14_per_cm2": {"W": 5.44, "Zr": 5.44}, "method": "Learned potentials made this structure. NEP89 quenched the two films, and PET-MAD relaxed them, and then, with every mass set to 25 u, melted the middle of the stack at 5000 K, held it at 3200 K for 4.5 ps, cooled it to 1400 K in 9 ps and then to 100 K, and relaxed it. r²SCAN at 500 eV (PAW, Γ point, dipole correction) then relaxed it for up to 12 steps, towards 0.12 eV/Å. Atoms tagged 0 stayed where the potentials put them, and those tagged 2 moved as one body. The undoped stacks' and crystalline oxides' values were calculated beforehand in the DFT code, with the same PAW files. A threshold shift is the vacuum step of a blank, which is the same stack with a layer of HfO₂, less this stack's. The blank's layer has as many cations as this one. What HSE06 adds to the blank is taken from a blank with eight. No cell was tested for whether bonds still join the silica to the hafnia.", "check_against_measurements": "At this dose the method failed its check. With La, Al and Y, mean shifts from the blank were 0.37 V off, where predicting no shift gives 0.29, though the three came out in the measured order. From the stack with no layer, which wasn't the check's zero, they were 0.20 V off. The measured values were interpolated or scaled from other doses, and the other elements and quantities are unchecked at this one. No measured shift was compared for W. No measured shift was compared for Zr.", "limits": "There is no silicon channel, gate metal or fixed charge, and the layer was put at the interface by hand. The potentials have no explicit long-range electrostatics. PET-MAD's energies favour large dipoles more than r²SCAN's do, so it probably exaggerates differences between layers. The slab's free faces can set its gap. The melt's height is fixed by an assumed volume for each oxide, which the added thickness mostly repeats.", "note": "This is one small glass. Its step scatters from glass to glass by 0.6 to 1.2 V, depending on the layer, so only the mean of many is a prediction. A state's shares are as the DFT code divides it among the atoms, and another division would give other shares.", "zero_of_the_shifts": "The blank only adds HfO₂ to HfO₂, which should shift nothing, yet its vacuum step lies 0.41 ± 0.05 V from that of the stack with no layer, for an unknown cause. So the zero of these shifts is unsure by about that much, and those from the blank were mostly more negative than the measured ones. This layer's mean shift is negative from the blank and positive from the stack with no layer, so the calculation doesn't show which way it moves a threshold.", "threshold_shift_of_all_cells_V": {"mean": -0.16, "standard_error": 0.068, "cells": 128, "mean_from_the_stack_with_no_layer": 0.25}, "r2SCAN": {"vacuum_step_hafnia_less_silica_eV": -1.853, "slab_gap_eV": 3.341, "highest_filled_state_shares": {"O": 0.94, "Si": 0.0, "Hf": 0.03, "Zr": 0.02, "W": 0.01}, "lowest_empty_state_shares": {"O": 0.39, "Si": 0.02, "Hf": 0.0, "Zr": 0.05, "W": 0.54}, "threshold_shift_V": 0.043, "largest_force_left_eV_per_angstrom": 0.072, "dopants": {"W": {"effective_coordination_number": 4.24, "oxygen_bond_angstrom": 1.813, "share_of_its_oxygens_on_Si": 0.07, "share_of_its_oxygens_on_Hf": 0.33}, "Zr": {"effective_coordination_number": 6.13, "oxygen_bond_angstrom": 2.126, "share_of_its_oxygens_on_Si": 0.06, "share_of_its_oxygens_on_Hf": 0.53}}, "Si_O_Si_bridges": 46, "oxygens_on_one_Si": 4, "O_O_bonds": 0}, "structure_from_the_learned_potentials": {"cell_angstrom": [10.5, 10.5, 32.0], "elements": "O Si Si Si O O O Si O O O Si Si O Si O Si Si Si O Si O O Si O O O Si Si O O O O O Si O O Si O O Si O O O O Si O O Si O O O O Si O Si O O O Si Si O O Si O O O O O O O O Hf O O Hf O O O O Hf O O Hf Hf O Hf O O O Hf O Hf O O O O O Hf O Hf O O O Hf O O Hf O O Hf Hf O O Hf O O O O Hf Hf O O O O Hf O Hf O O Hf O O O Hf O O O Hf O Hf O O Hf O O O O Zr O O Zr O O W O O O O W W O O O W O O W O Zr O O O Zr W Zr Zr O O O O O O O O O", "tags": "111000111110010001101110010110011100010110000011001010110000011100100001212122111212211222111112212121112212111121222211221111222212112222221121111111111111111111111111111111111111111111", "positions_angstrom": [[3.651, 3.276, 12.413], [4.481, 4.337, 11.532], [6.522, 7.143, 9.33], [1.159, 3.825, 6.118], [6.919, 7.622, 6.134], [6.469, 1.469, 6.356], [10.286, 4.084, 10.036], [9.237, 3.463, 11.116], [10.157, 0.049, 13.193], [7.107, 0.615, 11.484], [4.994, 9.867, 10.898], [8.874, 3.632, 6.444], [10.361, 4.846, 8.619], [4.637, 0.958, 12.852], [3.841, 4.795, 5.922], [1.033, 4.197, 7.705], [7.846, 0.888, 7.033], [7.177, 1.35, 10.002], [4.362, 0.406, 9.846], [4.77, 3.497, 5.523], [7.255, 5.484, 11.699], [10.403, 0.765, 10.645], [6.536, 4.043, 17.007], [8.081, 8.376, 7.018], [1.217, 0.791, 8.355], [8.621, 4.683, 11.964], [1.856, 8.238, 7.536], [5.763, 10.448, 12.195], [0.708, 10.348, 9.586], [8.982, 2.022, 6.737], [10.392, 9.069, 8.988], [6.088, 4.334, 11.698], [5.35, 7.473, 10.437], [7.081, 6.625, 12.82], [2.26, 1.358, 7.252], [3.602, 4.779, 7.521], [3.718, 9.927, 8.746], [0.273, 1.189, 12.192], [2.317, 4.683, 5.33], [8.071, 2.671, 10.289], [3.338, 1.707, 12.185], [7.567, 8.204, 8.577], [1.594, 2.268, 6.104], [10.159, 4.002, 5.492], [4.715, 6.122, 5.6], [6.066, 3.047, 6.406], [4.059, 5.8, 12.048], [5.594, 1.44, 9.577], [0.318, 7.854, 8.011], [0.245, 6.421, 8.785], [1.792, 9.698, 10.618], [8.157, 9.908, 6.477], [1.828, 1.348, 12.679], [4.162, 3.597, 8.464], [10.002, 2.598, 12.258], [4.007, 7.204, 11.279], [7.372, 3.883, 5.882], [3.384, 2.216, 8.065], [7.768, 0.681, 8.618], [3.17, 9.232, 7.369], [5.41, 7.195, 6.61], [4.079, 4.087, 9.98], [7.421, 6.098, 10.175], [2.039, 8.417, 11.547], [5.585, 6.609, 8.125], [2.811, 0.039, 6.476], [3.278, 1.348, 10.602], [9.612, 7.793, 6.891], [8.996, 4.578, 7.766], [4.389, 8.449, 6.678], [5.712, 3.369, 7.978], [6.194, 9.344, 13.265], [4.226, 10.498, 26.242], [1.855, 8.712, 22.858], [5.698, 10.499, 24.857], [8.577, 10.42, 22.588], [2.933, 8.756, 26.614], [8.218, 6.998, 24.662], [9.856, 0.001, 20.924], [9.664, 8.726, 22.744], [3.156, 10.354, 22.571], [8.221, 3.498, 24.663], [9.064, 5.138, 19.491], [4.226, 3.499, 26.244], [6.81, 5.252, 25.148], [9.143, 0.537, 17.217], [0.788, 3.198, 17.779], [5.693, 7.0, 24.854], [0.127, 1.748, 26.665], [0.126, 8.75, 26.667], [6.28, 1.636, 21.023], [1.297, 5.252, 18.961], [8.55, 3.572, 22.555], [7.087, 1.799, 22.907], [1.844, 5.201, 23.01], [2.972, 10.5, 24.656], [5.374, 8.748, 26.67], [7.05, 8.709, 23.042], [9.478, 3.498, 26.245], [4.07, 4.85, 20.045], [1.559, 5.253, 25.142], [2.06, 1.764, 22.99], [9.325, 3.323, 17.65], [4.623, 2.768, 21.585], [1.563, 1.751, 25.141], [0.442, 7.002, 24.852], [2.178, 3.184, 20.781], [6.813, 1.749, 25.15], [9.937, 7.013, 17.661], [9.646, 1.708, 22.807], [5.742, 8.826, 21.34], [8.503, 7.114, 22.576], [5.698, 3.5, 24.857], [7.059, 5.283, 22.964], [1.562, 8.751, 25.14], [0.447, 0.0, 24.851], [0.124, 5.25, 26.667], [5.371, 5.25, 26.67], [4.52, 7.107, 20.879], [3.111, 3.646, 22.588], [9.476, 7.0, 26.244], [8.224, 10.493, 24.664], [4.403, 5.268, 22.697], [3.008, 3.554, 18.027], [5.995, 8.765, 16.109], [0.601, 1.7, 21.304], [2.97, 3.501, 24.66], [9.48, 10.497, 26.243], [8.184, 5.252, 26.618], [8.187, 1.751, 26.619], [0.213, 5.348, 20.724], [2.93, 5.255, 26.613], [4.348, 8.663, 22.832], [7.21, 3.651, 20.973], [6.811, 8.749, 25.147], [2.966, 7.009, 24.658], [0.445, 3.502, 24.852], [2.934, 1.752, 26.613], [4.223, 7.001, 26.242], [5.374, 1.749, 26.67], [3.179, 6.934, 22.555], [1.881, 0.053, 21.053], [8.184, 8.749, 26.62], [5.832, 5.378, 21.172], [1.494, 1.595, 16.895], [2.229, 7.074, 17.117], [9.771, 7.276, 20.596], [2.375, 8.506, 19.438], [1.904, 0.17, 18.171], [6.63, 5.51, 19.103], [5.524, 8.897, 19.159], [8.243, 6.943, 19.085], [3.282, 1.244, 19.24], [3.478, 8.354, 12.361], [5.314, 9.656, 17.525], [8.034, 1.617, 19.542], [6.071, 0.685, 17.56], [7.143, 7.118, 20.992], [0.263, 9.6, 18.826], [9.114, 0.149, 18.87], [10.435, 8.955, 14.153], [0.788, 9.595, 15.486], [10.085, 3.461, 21.136], [1.792, 6.747, 21.043], [6.043, 5.763, 16.958], [2.536, 7.237, 10.501], [0.825, 8.256, 12.611], [3.778, 2.988, 19.506], [5.575, 2.685, 19.228], [7.755, 3.6, 18.76], [3.562, 9.896, 17.194], [8.195, 9.107, 18.898], [0.789, 4.68, 16.278], [0.818, 8.763, 20.813], [0.686, 6.438, 16.554], [6.8, 7.861, 14.367], [2.959, 6.594, 19.148], [4.539, 6.338, 17.747], [5.774, 6.17, 15.226], [0.439, 1.658, 19.215], [7.504, 6.818, 17.098], [0.357, 7.103, 14.912], [4.779, 0.186, 21.402], [7.214, 10.296, 21.109], [8.716, 8.567, 14.549], [9.582, 5.411, 22.552]]}, "structure_after_r2SCAN": {"cell_angstrom": [10.5, 10.5, 32.0], "elements": "O Si Si Si O O O Si O O O Si Si O Si O Si Si Si O Si O O Si O O O Si Si O O O O O Si O O Si O O Si O O O O Si O O Si O O O O Si O Si O O O Si Si O O Si O O O O O O O O Hf O O Hf O O O O Hf O O Hf Hf O Hf O O O Hf O Hf O O O O O Hf O Hf O O O Hf O O Hf O O Hf Hf O O Hf O O O O Hf Hf O O O O Hf O Hf O O Hf O O O Hf O O O Hf O Hf O O Hf O O O O Zr O O Zr O O W O O O O W W O O O W O O W O Zr O O O Zr W Zr Zr O O O O O O O O O", "tags": "111000111110010001101110010110011100010110000011001010110000011100100001212122111212211222111112212121112212111121222211221111222212112222221121111111111111111111111111111111111111111111", "positions_angstrom": [[3.718, 3.218, 12.434], [4.491, 4.298, 11.526], [6.54, 7.12, 9.316], [1.159, 3.825, 6.118], [6.919, 7.622, 6.134], [6.469, 1.469, 6.356], [10.326, 4.067, 10.025], [9.29, 3.428, 11.1], [10.17, 0.072, 13.217], [7.138, 0.592, 11.467], [5.036, 9.834, 10.855], [8.874, 3.632, 6.444], [10.361, 4.846, 8.619], [4.668, 0.867, 12.852], [3.841, 4.795, 5.922], [1.033, 4.197, 7.705], [7.846, 0.888, 7.033], [7.195, 1.342, 10.001], [4.389, 0.396, 9.837], [4.77, 3.497, 5.523], [7.29, 5.414, 11.596], [10.442, 0.73, 10.668], [6.231, 3.838, 16.389], [8.081, 8.376, 7.018], [1.217, 0.791, 8.355], [8.648, 4.637, 11.934], [1.856, 8.238, 7.536], [5.808, 10.391, 12.163], [0.726, 10.339, 9.575], [8.982, 2.022, 6.737], [10.392, 9.069, 8.988], [6.1, 4.297, 11.647], [5.392, 7.424, 10.456], [7.166, 6.592, 12.673], [2.26, 1.358, 7.252], [3.602, 4.779, 7.521], [3.718, 9.927, 8.746], [0.323, 1.18, 12.2], [2.317, 4.683, 5.33], [8.121, 2.639, 10.285], [3.388, 1.653, 12.2], [7.567, 8.204, 8.577], [1.594, 2.268, 6.104], [10.159, 4.002, 5.492], [4.715, 6.122, 5.6], [6.066, 3.047, 6.406], [4.045, 5.757, 12.024], [5.611, 1.446, 9.583], [0.318, 7.854, 8.011], [0.245, 6.421, 8.785], [1.859, 9.683, 10.536], [8.157, 9.908, 6.477], [1.875, 1.29, 12.688], [4.162, 3.597, 8.464], [10.078, 2.599, 12.252], [4.015, 7.156, 11.247], [7.372, 3.883, 5.882], [3.384, 2.216, 8.065], [7.768, 0.681, 8.618], [3.17, 9.232, 7.369], [5.41, 7.195, 6.61], [4.058, 4.061, 9.984], [7.447, 6.02, 10.076], [2.063, 8.398, 11.46], [5.585, 6.609, 8.125], [2.811, 0.039, 6.476], [3.314, 1.325, 10.614], [9.612, 7.793, 6.891], [8.996, 4.578, 7.766], [4.389, 8.449, 6.678], [5.712, 3.369, 7.978], [6.264, 9.252, 13.172], [4.029, 10.339, 25.621], [1.628, 8.535, 22.252], [5.501, 10.34, 24.236], [8.343, 10.271, 21.962], [2.736, 8.596, 25.993], [8.021, 6.838, 24.042], [9.581, -0.128, 20.284], [9.441, 8.575, 22.09], [2.905, 10.203, 21.956], [8.024, 3.339, 24.043], [8.751, 4.989, 18.878], [4.029, 3.339, 25.624], [6.613, 5.092, 24.528], [8.958, 0.366, 16.628], [0.506, 3.053, 17.14], [5.496, 6.84, 24.234], [-0.07, 1.589, 26.044], [-0.071, 8.59, 26.047], [6.021, 1.488, 20.416], [0.964, 5.117, 18.261], [8.312, 3.418, 21.923], [6.872, 1.651, 22.281], [1.629, 5.047, 22.414], [2.775, 10.34, 24.036], [5.177, 8.588, 26.049], [6.839, 8.555, 22.423], [9.281, 3.339, 25.624], [3.775, 4.663, 19.495], [1.362, 5.094, 24.522], [1.83, 1.62, 22.37], [9.042, 3.178, 17.043], [4.384, 2.61, 21.002], [1.366, 1.591, 24.521], [0.245, 6.842, 24.231], [1.902, 3.03, 20.155], [6.616, 1.589, 24.529], [9.642, 6.836, 17.097], [9.429, 1.558, 22.185], [5.492, 8.676, 20.744], [8.263, 6.961, 21.934], [5.501, 3.34, 24.237], [6.84, 5.124, 22.338], [1.365, 8.592, 24.52], [0.25, -0.159, 24.23], [-0.073, 5.091, 26.047], [5.174, 5.091, 26.05], [4.252, 6.942, 20.261], [2.876, 3.5, 21.964], [9.279, 6.84, 25.624], [8.027, 10.333, 24.044], [4.18, 5.126, 22.1], [2.753, 3.424, 17.398], [5.614, 8.555, 15.735], [0.358, 1.551, 20.667], [2.773, 3.342, 24.04], [9.284, 10.337, 25.623], [7.987, 5.092, 25.998], [7.99, 1.592, 25.999], [-0.092, 5.192, 20.061], [2.733, 5.096, 25.993], [4.106, 8.506, 22.214], [6.952, 3.506, 20.343], [6.614, 8.59, 24.527], [2.769, 6.849, 24.038], [0.248, 3.342, 24.232], [2.737, 1.592, 25.992], [4.026, 6.841, 25.622], [5.177, 1.589, 26.05], [2.924, 6.775, 21.937], [1.597, -0.113, 20.486], [7.987, 8.589, 26.0], [5.567, 5.206, 20.563], [1.204, 1.516, 16.185], [1.992, 6.949, 16.626], [9.482, 7.124, 19.962], [2.132, 8.344, 18.89], [1.507, 0.013, 17.383], [6.359, 5.38, 18.434], [5.164, 8.847, 18.642], [7.964, 6.8, 18.433], [2.931, 1.093, 18.577], [3.474, 8.316, 12.312], [4.98, 9.614, 17.014], [7.756, 1.463, 18.913], [5.856, 0.586, 16.954], [6.862, 6.958, 20.369], [-0.028, 9.407, 18.252], [8.829, -0.027, 18.279], [10.392, 8.908, 14.028], [0.759, 9.404, 15.443], [9.805, 3.298, 20.472], [1.503, 6.548, 20.435], [5.73, 5.556, 16.378], [2.565, 7.205, 10.433], [0.791, 8.302, 12.461], [3.475, 2.8, 18.869], [5.282, 2.518, 18.631], [7.466, 3.428, 18.122], [3.268, 9.869, 16.558], [7.871, 8.949, 18.249], [0.57, 4.484, 15.649], [0.561, 8.601, 20.209], [0.478, 6.214, 16.107], [6.786, 7.705, 14.239], [2.722, 6.448, 18.593], [4.232, 6.087, 17.184], [5.462, 6.021, 14.676], [0.18, 1.468, 18.56], [7.22, 6.664, 16.397], [0.212, 6.969, 14.498], [4.532, 0.052, 20.824], [6.964, 10.147, 20.495], [8.691, 8.567, 14.425], [9.35, 5.256, 21.909]]}, "run_times": ["melt and quench of 2 cells with the learned potential PET-MAD, 64 runs (186 atoms): 4,592 to 6,851 s each on 4 vCPUs (AMD EPYC).", "r²SCAN relaxation, 128 runs (186 atoms): 148 to 1,033 s each on 16 vCPUs (AMD EPYC, Intel Xeon).", "HSE06 single point, 4 runs (186 atoms): 611 to 1,264 s each on 16 vCPUs (AMD EPYC, Intel Xeon)."]}